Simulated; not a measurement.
{"material": "amorphous SiO₂/largely crystalline HfO₂ with an oxide layer of 75% Al and 25% Ge", "family": "dipole layers between amorphous silica and largely crystalline hafnia", "design": {"dopant": "Ge", "codopant": "Al", "share": 75}, "added_cations_1e14_per_cm2": {"Al": 5.44, "Ge": 1.81}, "method": "Learned potentials made this structure. NEP89 quenched the two films, and PET-MAD relaxed them, and then, with every mass set to 25 u, melted the middle of the stack at 5000 K, held it at 3200 K for 4.5 ps, cooled it to 1400 K in 9 ps and then to 100 K, and relaxed it. r²SCAN at 500 eV (PAW, Γ point, dipole correction) then relaxed it for up to 12 steps, towards 0.12 eV/Å. Atoms tagged 0 stayed where the potentials put them, and those tagged 2 moved as one body. The undoped stacks' and crystalline oxides' values were calculated beforehand in the DFT code, with the same PAW files. A threshold shift is the vacuum step of a blank, which is the same stack with a layer of HfO₂, less this stack's.", "check_against_measurements": "This method missed its check: for six elements, differences between mean shifts were 0.32 V off, where 0.25 was allowed and predicting no change gives 0.44. That supports a large change's direction, and not its size. The other quantities are unchecked. Measured with Al alone, in other stacks: +40 mV for each 10¹⁴/cm² (Suarez-Segovia et al., IEEE Electron Device Letters), and +0.12 V for 0.56 nm of its oxide (Zheng et al., IEEE Transactions on Electron Devices, 2022). No measured shift was compared for Ge.", "limits": "There is no silicon channel, gate metal or fixed charge, and the layer was put at the interface by hand. The potentials have no explicit long-range electrostatics. PET-MAD's energies favour large dipoles more than r²SCAN's do, so it probably exaggerates differences between layers. The slab's free faces can set its gap. The melt's height is fixed by an assumed volume for each oxide, which the added thickness mostly repeats.", "note": "This is one small glass. Its step scatters from glass to glass by 0.6 to 1.2 V, depending on the layer, so only the mean of many is a prediction. A state's shares are as the DFT code divides it among the atoms, and another division would give other shares.", "zero_of_the_shifts": "The blank only adds HfO₂ to HfO₂, which should shift nothing, yet its vacuum step lies 0.26 ± 0.05 V from that of the stack with no layer, for an unknown cause. So the zero of these shifts is unsure by about that much, and those from the blank were mostly more negative than the measured ones.", "threshold_shift_of_all_cells_V": {"mean": 0.224, "standard_error": 0.083, "cells": 125, "mean_from_the_stack_with_no_layer": 0.476}, "r2SCAN": {"vacuum_step_hafnia_less_silica_eV": -2.431, "slab_gap_eV": 3.891, "highest_filled_state_shares": {"Si": 0.02, "O": 0.95, "Hf": 0.01, "Al": 0.02, "Ge": 0.0}, "lowest_empty_state_shares": {"Si": 0.0, "O": 0.4, "Hf": 0.6, "Al": 0.0, "Ge": 0.0}, "threshold_shift_V": 0.737, "largest_force_left_eV_per_angstrom": 0.068, "dopants": {"Al": {"effective_coordination_number": 4.29, "oxygen_bond_angstrom": 1.801, "share_of_its_oxygens_on_Si": 0.23, "share_of_its_oxygens_on_Hf": 0.77}, "Ge": {"effective_coordination_number": 3.87, "oxygen_bond_angstrom": 1.746, "share_of_its_oxygens_on_Si": 0.38, "share_of_its_oxygens_on_Hf": 0.5}}, "Si_O_Si_bridges": 41, "oxygens_on_one_Si": 14, "O_O_bonds": 0}, "structure_from_the_learned_potentials": {"cell_angstrom": [10.5, 10.5, 29.0], "elements": "Si O O O O O Si O O O O O Si Si O Si O O O Si O O O Si O Si Si Si O O Si Si O Si Si Si O O O Si Si O Si O O Si O O O O O Si O Si O O O O Si O Si O Si O O O O O O O O O O O O O O O Hf Hf O O O O O Hf Hf Hf Hf O O O O O O O Hf O Hf Hf O Hf O Hf Hf O O O O O Hf O O O O O O Hf O O O Hf O O Hf Hf O Hf O O Hf O Hf Hf O Hf O O O O O O Hf Hf Al Ge Al O O O O O O O Al O O Al O O O Ge Al O Al", "tags": "110111110011111110000100100001110110001000001000001010101010001011100111111222121221212111212211212222212221112112122112121111122212212211122211111111111111111111111", "positions_angstrom": [[10.018, 2.73, 11.523], [0.343, 5.429, 13.049], [5.498, 1.942, 7.913], [5.534, 7.498, 11.864], [8.677, 1.941, 12.01], [3.613, 7.708, 10.118], [2.447, 6.77, 9.547], [1.559, 7.406, 12.842], [8.62, 5.064, 6.814], [3.021, 6.167, 8.12], [3.847, 1.584, 12.623], [7.034, 3.802, 11.164], [4.938, 8.414, 10.698], [7.162, 2.463, 12.075], [5.674, 5.221, 13.204], [7.68, 5.262, 18.865], [7.801, 6.122, 11.954], [2.45, 4.68, 5.911], [6.457, 4.384, 8.142], [3.416, 8.642, 6.375], [3.221, 0.674, 7.553], [8.155, 5.721, 9.423], [1.993, 8.897, 7.17], [6.089, 3.212, 7.091], [0.373, 6.743, 15.276], [8.752, 9.887, 7.436], [2.376, 6.126, 6.605], [6.188, 8.374, 7.925], [5.011, 3.895, 6.088], [3.89, 1.567, 10.022], [1.77, 5.868, 12.29], [4.601, 0.956, 11.347], [9.232, 0.253, 6.136], [8.148, 4.974, 10.865], [0.169, 7.002, 13.72], [0.744, 7.982, 7.697], [3.233, 3.182, 7.906], [9.786, 8.64, 7.608], [1.09, 7.609, 9.225], [7.53, 5.58, 7.93], [8.826, 3.444, 6.715], [0.48, 1.343, 7.754], [0.002, 1.269, 6.194], [3.533, 9.895, 5.344], [1.971, 5.722, 10.687], [3.462, 3.5, 6.307], [7.404, 2.807, 6.243], [4.726, 8.61, 7.308], [8.807, 0.345, 8.755], [3.287, 2.171, 5.4], [6.844, 7.384, 14.135], [3.953, 1.818, 8.455], [7.7, 10.272, 14.231], [2.821, 0.724, 5.947], [2.956, 4.975, 12.886], [9.991, 2.781, 5.787], [6.156, 1.372, 11.453], [9.069, 2.975, 8.257], [6.48, 6.564, 12.774], [6.768, 6.92, 7.507], [9.789, 1.638, 8.814], [0.836, 6.633, 6.767], [3.906, 1.793, 14.221], [7.237, 9.408, 7.262], [4.522, 9.854, 11.29], [0.003, 1.9, 10.219], [0.603, 2.774, 12.683], [3.229, 7.18, 5.693], [1.272, 0.677, 5.433], [9.57, 4.228, 11.033], [6.846, 2.59, 13.708], [6.056, 8.565, 9.523], [8.891, 5.488, 19.97], [6.392, 8.512, 19.428], [8.972, 1.851, 19.924], [10.118, 5.361, 23.607], [2.06, 5.367, 23.646], [7.628, 3.618, 21.838], [0.273, 3.517, 14.51], [0.912, 0.111, 23.227], [7.709, 8.336, 16.228], [10.155, 3.61, 21.649], [2.062, 8.86, 23.646], [6.887, 10.47, 18.162], [4.862, 5.373, 23.588], [0.07, 0.111, 19.607], [3.493, 8.865, 22.111], [10.193, 3.624, 19.458], [1.86, 4.69, 17.424], [3.954, 8.832, 19.934], [4.864, 1.872, 23.589], [9.116, 8.916, 19.979], [10.154, 7.112, 21.65], [4.903, 7.117, 21.629], [1.079, 1.886, 19.611], [6.21, 5.097, 19.529], [8.746, 5.368, 22.134], [3.994, 0.471, 17.985], [8.745, 1.868, 22.133], [0.913, 7.113, 23.228], [7.631, 7.12, 21.838], [6.153, 0.121, 23.221], [4.862, 8.87, 23.585], [3.552, 10.243, 16.17], [0.914, 3.612, 23.228], [2.374, 0.113, 21.828], [4.902, 3.616, 21.633], [3.722, 1.787, 20.056], [9.991, 7.741, 17.868], [3.742, 5.387, 20.023], [6.155, 3.619, 23.221], [7.337, 2.145, 16.154], [4.79, 8.634, 16.16], [7.302, 5.37, 23.651], [0.308, 3.515, 17.618], [2.377, 3.616, 21.831], [10.118, 8.869, 23.605], [8.05, 8.699, 18.179], [6.109, 2.148, 19.184], [2.064, 1.862, 23.646], [8.255, 3.856, 18.272], [6.155, 7.12, 23.218], [10.275, 1.799, 15.418], [9.427, 0.316, 17.84], [4.954, 7.073, 19.545], [6.202, 6.872, 16.12], [1.227, 9.008, 19.678], [3.494, 1.865, 22.114], [7.305, 1.872, 23.656], [7.627, 0.122, 21.839], [4.705, 3.605, 19.555], [7.302, 8.872, 23.652], [3.493, 5.368, 22.113], [5.245, 10.422, 19.471], [2.374, 7.115, 21.826], [8.745, 8.871, 22.132], [7.484, 6.591, 17.954], [0.922, 5.296, 19.415], [2.649, 1.121, 14.962], [4.901, 0.118, 21.632], [10.122, 1.862, 23.602], [10.153, 0.109, 21.647], [0.314, 7.265, 19.601], [7.768, 1.79, 18.132], [3.427, 7.364, 16.49], [0.123, 0.458, 16.383], [0.681, 7.938, 16.472], [8.988, 4.202, 14.692], [6.519, 4.965, 15.878], [4.26, 3.308, 14.662], [2.292, 8.706, 16.082], [1.963, 6.732, 17.421], [5.062, 0.811, 14.934], [3.228, 3.312, 18.101], [7.428, 3.69, 15.147], [4.676, 6.66, 17.637], [9.412, 7.935, 13.476], [2.593, 1.642, 18.586], [10.31, 9.387, 15.762], [4.118, 6.27, 15.224], [1.587, 0.552, 17.426], [4.185, 4.95, 14.094], [8.217, 8.678, 14.518], [1.799, 4.309, 15.524], [6.819, 1.075, 14.783]]}, "structure_after_r2SCAN": {"cell_angstrom": [10.5, 10.5, 29.0], "elements": "Si O O O O O Si O O O O O Si Si O Si O O O Si O O O Si O Si Si Si O O Si Si O Si Si Si O O O Si Si O Si O O Si O O O O O Si O Si O O O O Si O Si O Si O O O O O O O O O O O O O O O Hf Hf O O O O O Hf Hf Hf Hf O O O O O O O Hf O Hf Hf O Hf O Hf Hf O O O O O Hf O O O O O O Hf O O O Hf O O Hf Hf O Hf O O Hf O Hf Hf O Hf O O O O O O Hf Hf Al Ge Al O O O O O O O Al O O Al O O O Ge Al O Al", "tags": "110111110011111110000100100001110110001000001000001010101010001011100111111222121221212111212211212222212221112112122112121111122212212211122211111111111111111111111", "positions_angstrom": [[10.076, 2.75, 11.504], [0.446, 5.461, 13.046], [5.498, 1.942, 7.913], [5.605, 7.542, 11.877], [8.732, 1.979, 12.0], [3.64, 7.711, 10.148], [2.473, 6.786, 9.542], [1.671, 7.438, 12.81], [8.62, 5.064, 6.814], [3.021, 6.167, 8.12], [3.913, 1.6, 12.64], [7.089, 3.843, 11.168], [4.966, 8.429, 10.705], [7.221, 2.502, 12.07], [5.773, 5.26, 13.189], [7.931, 5.278, 18.852], [7.893, 6.161, 11.947], [2.45, 4.68, 5.911], [6.457, 4.384, 8.142], [3.416, 8.642, 6.375], [3.221, 0.674, 7.553], [8.176, 5.734, 9.412], [1.993, 8.897, 7.17], [6.089, 3.212, 7.091], [0.51, 6.786, 15.251], [8.752, 9.887, 7.436], [2.376, 6.126, 6.605], [6.188, 8.374, 7.925], [5.011, 3.895, 6.088], [3.922, 1.574, 10.029], [1.865, 5.895, 12.271], [4.651, 0.978, 11.347], [9.232, 0.253, 6.136], [8.212, 5.002, 10.854], [0.294, 7.045, 13.699], [0.744, 7.982, 7.697], [3.233, 3.182, 7.906], [9.786, 8.64, 7.608], [1.11, 7.616, 9.228], [7.53, 5.58, 7.93], [8.826, 3.444, 6.715], [0.48, 1.343, 7.754], [0.002, 1.269, 6.194], [3.533, 9.895, 5.344], [2.024, 5.713, 10.674], [3.462, 3.5, 6.307], [7.404, 2.807, 6.243], [4.726, 8.61, 7.308], [8.807, 0.345, 8.755], [3.287, 2.171, 5.4], [6.96, 7.422, 14.119], [3.953, 1.818, 8.455], [7.829, 10.308, 14.239], [2.821, 0.724, 5.947], [3.058, 5.016, 12.88], [9.991, 2.781, 5.787], [6.202, 1.413, 11.468], [9.069, 2.975, 8.257], [6.57, 6.604, 12.758], [6.768, 6.92, 7.507], [9.789, 1.638, 8.814], [0.836, 6.633, 6.767], [4.022, 1.819, 14.231], [7.237, 9.408, 7.262], [4.571, 9.874, 11.303], [0.032, 1.905, 10.206], [0.668, 2.795, 12.664], [3.229, 7.18, 5.693], [1.272, 0.677, 5.433], [9.633, 4.254, 11.027], [6.953, 2.633, 13.715], [6.068, 8.573, 9.522], [9.132, 5.519, 19.964], [6.631, 8.521, 19.41], [9.224, 1.851, 19.924], [10.398, 5.363, 23.605], [2.341, 5.369, 23.644], [7.91, 3.621, 21.836], [0.411, 3.56, 14.484], [1.193, 0.114, 23.225], [7.903, 8.35, 16.208], [10.436, 3.613, 21.648], [2.343, 8.862, 23.644], [7.124, 10.487, 18.16], [5.143, 5.375, 23.586], [0.324, 0.118, 19.594], [3.774, 8.868, 22.11], [10.444, 3.626, 19.459], [2.092, 4.69, 17.413], [4.205, 8.839, 19.943], [5.145, 1.874, 23.588], [9.36, 8.911, 19.971], [10.435, 7.115, 21.648], [5.184, 7.12, 21.628], [1.345, 1.879, 19.653], [6.464, 5.091, 19.515], [9.026, 5.371, 22.132], [4.216, 0.476, 17.991], [9.026, 1.871, 22.132], [1.194, 7.116, 23.227], [7.912, 7.123, 21.837], [6.434, 0.123, 23.22], [5.143, 8.872, 23.584], [3.733, 10.261, 16.176], [1.195, 3.614, 23.227], [2.655, 0.115, 21.826], [5.183, 3.618, 21.632], [3.981, 1.792, 20.054], [10.207, 7.764, 17.85], [4.004, 5.389, 20.027], [6.436, 3.622, 23.219], [7.478, 2.172, 16.157], [4.975, 8.657, 16.178], [7.583, 5.373, 23.649], [0.598, 3.45, 17.653], [2.658, 3.618, 21.83], [10.399, 8.871, 23.604], [8.28, 8.718, 18.157], [6.368, 2.149, 19.2], [2.345, 1.864, 23.644], [8.515, 3.872, 18.261], [6.436, 7.122, 23.217], [10.447, 1.854, 15.446], [9.656, 0.342, 17.842], [5.202, 7.086, 19.535], [6.382, 6.898, 16.117], [1.465, 9.002, 19.675], [3.775, 1.867, 22.112], [7.586, 1.874, 23.654], [7.908, 0.124, 21.838], [4.962, 3.609, 19.548], [7.583, 8.874, 23.65], [3.774, 5.37, 22.112], [5.486, 10.441, 19.46], [2.655, 7.118, 21.825], [9.026, 8.873, 22.131], [7.707, 6.605, 17.947], [1.153, 5.3, 19.392], [2.786, 1.15, 15.007], [5.182, 0.121, 21.631], [10.403, 1.865, 23.601], [10.434, 0.111, 21.645], [0.534, 7.274, 19.577], [8.006, 1.802, 18.123], [3.612, 7.391, 16.49], [0.345, 0.501, 16.381], [0.864, 7.967, 16.442], [9.131, 4.213, 14.713], [6.669, 4.993, 15.868], [4.385, 3.339, 14.644], [2.478, 8.729, 16.081], [2.147, 6.741, 17.396], [5.2, 0.845, 14.919], [3.478, 3.318, 18.091], [7.564, 3.712, 15.146], [4.859, 6.669, 17.641], [9.536, 7.978, 13.46], [2.833, 1.661, 18.593], [10.524, 9.438, 15.763], [4.276, 6.304, 15.217], [1.801, 0.569, 17.452], [4.291, 4.986, 14.082], [8.321, 8.7, 14.48], [1.947, 4.346, 15.517], [6.953, 1.115, 14.78]]}, "run_times": ["melt and quench of 2 cells with the learned potential PET-MAD, 64 runs (165 atoms): 2,256 to 6,742 s each on 4 vCPUs (AMD EPYC, Intel Xeon).", "r²SCAN relaxation, 128 runs (165 atoms): 96 to 715 s each on 16 vCPUs (AMD EPYC, Intel Xeon).", "HSE06 single point, 4 runs (165 atoms): 383 to 537 s each on 16 vCPUs (AMD EPYC)."]}